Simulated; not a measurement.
{"formula": "Sr2Rh3Ga5", "space_group": "Ibam", "property": "orbital make-up of the electronic states", "method": {"name": "r²SCAN, with Löwdin's projections of the states", "program": "our DFT code", "known_error": "In our tests on 61 crystals, our DFT code and VASP agreed within 0.05 eV on a centre and 1 point on a share nine times in ten, but another choice of orbitals often changes a share by 10 to 60% of itself, and typically moves a centre by 0.1 eV, or by 0.3 for an early metal's d and 0.7 for a metal's p."}, "notes": ["Our DFT code projects the states on free atoms' orbitals, made orthogonal by Löwdin's method, and our own script averages over energy, so counts and shares are approximate.", "A shell's centre is the mean energy of the middle 80% of its filled states, over all its element's atoms, and its marks are the means around their 10% and 90% points. Its count includes its share of the bonds, so a formally empty shell has one too.", "Energies are from the Fermi level, and states are counted down to −12 eV, or −17 for Ga 4s and Ga 4p. A shell may have gaps between its marks, so its centre is a mean and needn't be a level. Weight in a distant band can pull a mark far out, and the centre too.", "Densities of states are of both spins, and are converged to about 5%, except beside narrow peaks and in dips. Those at the Fermi level are averaged over about 0.1 eV, so beside a steep edge they take in its tail.", "The rest of the states lies in shells that aren't named, such as most elements' outer s, or in no orbital, as between the atoms. Most metals' empty p shells aren't projected on, so their neighbours' counts and shares take in part of that weight.", "The empty d shell of Sr is projected on for the shares, and not for the counts.", "The d shell of Sr is wide enough to take in part of the neighbours' states, so its weight at the Fermi level can be too high."], "structure": {"cell": {"a": 10.327, "b": 12.528, "c": 5.923}, "sites": [["Sr", "8j", 0.2305, 0.3627, 0], ["Rh", "4a", 0, 0, 0.25], ["Rh", "8j", 0.098, 0.6386, 0], ["Ga", "4b", 0.5, 0, 0.25], ["Ga", "8g", 0, 0.2151, 0.25], ["Ga", "8j", 0.1616, 0.096, 0]], "relaxed_in": "r²SCAN", "starting_structure": "a calculated one from the Alexandria database"}, "values": {"filled_shells": {"Rh 4d": {"electrons_per_atom": 8.5, "centre_eV": -2.23, "lower_mark_eV": -3.9, "upper_mark_eV": -1.0}, "Ga 4s": {"electrons_per_atom": 1.2, "centre_eV": -6.3, "lower_mark_eV": -8.7, "upper_mark_eV": -2.2}, "Ga 4p": {"electrons_per_atom": 2.2, "centre_eV": -2.71, "lower_mark_eV": -6.6, "upper_mark_eV": -0.4}}, "states_at_the_fermi_level_per_eV_per_atom": 0.5, "mean_states_per_eV_per_atom_in_ranges_from_the_fermi_level": {"−1.5 to 0 eV": 0.69, "−0.3 to 0 eV": 0.6, "0 to 0.3 eV": 0.45, "0 to 1.5 eV": 0.42}, "shares_at_the_fermi_level_percent": {"Ga 4p": 45, "Rh 4d": 29, "Sr 4d": 16, "Ga 4s": 5, "the rest": 5}, "states_at_the_fermi_level_per_eV_per_atom_of_its_element": {"Sr 4d": 0.4, "Rh 4d": 0.49, "Ga 4s": 0.045, "Ga 4p": 0.45}}, "ground_state": {"method": "r²SCAN", "program": "our DFT code", "energy_above_hull_meV_per_atom": 58, "magnetic_order": "none"}, "notes_on_the_results": {"notes": ["Within 1.5 eV of the Fermi level the density of states, per eV and atom and averaged over about 0.1 eV, is highest (1.40) at −1.45 eV. Within 1.5 eV of the Fermi level it is lowest (0.37) at −0.80 eV."]}, "run_times": {"this_property": ["Our DFT code, r²SCAN single point with density of states, 2 runs (20 atoms, 7×7×7 k-mesh, 13×13×13 k-mesh for the density of states): 2.9 to 4.0 min each on 16 vCPUs (Intel Xeon).", "Of these, the runs added for the analysis of the shells (methods run: r²SCAN) used 64 vCPU-minutes.", "Of these, the runs added for the analysis of the Fermi level (methods run: r²SCAN) used 46 vCPU-minutes.", "A calculation may also rest on runs that weren't added for it."]}}